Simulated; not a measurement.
{"formula": "Li6Sn4O11", "space_group": "P-1", "property": "relaxed structure and formation energy", "method": {"name": "r²SCAN", "program": "dft", "known_error": "On oxides and halides in our tests, it missed measured formation enthalpies by 0.07 eV per atom and volumes by 1% on average. Its competing phases and elements may have used any of our builds. Put on one zero, their energies agreed within 0.13 meV per atom in nine of ten, but about one magnetic run in fifty ended in another state."}, "notes": ["The values with spin–orbit coupling rest on a further run, with no atom moved. All the others leave it out.", "The hull is built from a list of measured and predicted phases of these elements, in the same method. Most of those were relaxed by a learned potential and then loosely by DFT, which in a few left the potential's cell as it was.", "A label such as Li1 counts that element's sites, in the structure's order.", "The formation energy is relative to bcc Li, grey Sn and O₂ molecules.", "Our list of phases has no other structure of this formula, so none was compared.", "The gap in r²SCAN is typically 20 to 30% too narrow, by our tests."], "values": {"formation_energy_eV_per_atom": -1.993, "energy_above_hull_meV_per_atom": 41, "cohesive_energy_eV_per_atom": 4.55, "band_gap_eV": 3.24, "gap_is_direct": false, "least_direct_gap_eV": 3.36, "density_g_per_cm3": 5.11, "volume_Å3_per_atom": 10.72, "magnetic_order": "none", "formation_energy_with_spin_orbit_eV_per_atom": -1.988, "band_gap_with_spin_orbit_eV": 3.24, "least_direct_gap_with_spin_orbit_eV": 3.36, "dimensions_of_bonding": 3, "is_polar": false, "nearest_neighbours_Å": {"Li–O": 1.95, "Sn–O": 2.03}, "neighbours": {"Li1": "6 O (5 at 2.02 to 2.36 and 1 at 2.74 Å) [LiO₆ octahedron, uneven bonds, angles 76 to 107°]", "Li2": "5 O at 1.95 to 2.32 Å [distorted LiO₅ square pyramid]", "Li3": "6 O (5 at 1.97 to 2.37 and 1 at 2.74 Å) and 1 Li at 2.74 Å [LiO₆ octahedron, uneven bonds, angles 78 to 101°]", "Sn1 and Sn2": "6 O at 2.03 to 2.13 Å [SnO₆ octahedron, angles 81 to 101°]", "O1": "2 Sn at 2.07 Å and 4 Li (2 at 2.16 and 2 at 2.32 Å)", "O2 and O5": "3 Li at 1.97 to 2.27 Å and 2 Sn at 2.04 to 2.08 Å", "O3": "3 Li (1 at 1.95, 1 at 2.02 and 1 at 2.74 Å) and 2 Sn at 2.03 and 2.09 Å", "O4": "3 Li (1 at 1.97, 1 at 2.02 and 1 at 2.36 Å) and 2 Sn at 2.05 and 2.06 Å", "O6": "3 Sn (1 at 2.10 and 2 at 2.13 Å) and 3 Li (1 at 2.15, 1 at 2.37 and 1 at 2.74 Å)"}, "shortest_distances_of_other_pairs_Å": {"Li–Sn": 2.87, "Sn–Sn": 3.03}, "lowest_mixture_of_other_formulas": [{"formula": "Li2SnO3", "space_group": "C2/c", "share_of_atoms": 0.857, "formation_energy_eV_per_atom": -2.061}, {"formula": "SnO2", "space_group": "P4_2/mnm", "share_of_atoms": 0.143, "formation_energy_eV_per_atom": -1.869, "structure_is_from": "the Materials Project"}], "energy_above_that_mixture_meV_per_atom": 41}, "structure": {"cell": {"a": 5.261, "b": 5.491, "c": 7.917, "alpha": 98.79, "beta": 90.28, "gamma": 94.73}, "sites": [["Li", "2i", 0.0867, 0.2797, 0.5819], ["Li", "2i", 0.1654, 0.8528, 0.7371], ["Li", "2i", 0.187, 0.346, 0.9491], ["Sn", "2i", 0.3048, 0.9097, 0.1377], ["Sn", "2i", 0.4037, 0.4633, 0.3164], ["O", "1a", 0, 0, 0], ["O", "2i", 0.1189, 0.5831, 0.176], ["O", "2i", 0.1838, 0.1376, 0.3421], ["O", "2i", 0.277, 0.6045, 0.5521], ["O", "2i", 0.3916, 0.226, 0.7507], ["O", "2i", 0.4654, 0.7722, 0.8993]], "relaxed_in": "r²SCAN", "before_relaxation": {"source": "a calculated one from the Open Quantum Materials Database", "space_group": "P1", "cell": {"a": 5.269, "b": 5.446, "c": 8.685, "alpha": 88.47, "beta": 81.33, "gamma": 79.18}, "sites": [["Li", "1a", 0, 0, 0], ["Li", "1a", 0.069, 0.4159, 0.7933], ["Li", "1a", 0.2344, 0.8676, 0.6579], ["Li", "1a", 0.3495, 0.3748, 0.507], ["Li", "1a", 0.49, 0.8337, 0.3375], ["Li", "1a", 0.576, 0.2829, 0.1693], ["Sn", "1a", 0.0432, 0.5874, 0.2649], ["Sn", "1a", 0.5409, 0.6578, 0.9091], ["Sn", "1a", 0.6586, 0.1376, 0.7546], ["Sn", "1a", 0.919, 0.1024, 0.4132], ["O", "1a", 0.1514, 0.7502, 0.447], ["O", "1a", 0.2427, 0.2337, 0.2992], ["O", "1a", 0.3362, 0.0032, 0.8647], ["O", "1a", 0.3587, 0.6508, 0.1237], ["O", "1a", 0.4147, 0.4902, 0.736], ["O", "1a", 0.5766, 0.0323, 0.542], ["O", "1a", 0.7177, 0.4439, 0.3359], ["O", "1a", 0.7657, 0.3116, 0.945], ["O", "1a", 0.8255, 0.9292, 0.2168], ["O", "1a", 0.8684, 0.7976, 0.837], ["O", "1a", 0.998, 0.2159, 0.6244]]}}, "notes_on_the_results": {"notes": ["DFT reaches this structure both by itself and after a learned potential has taken the relaxation's first steps. No distortion of lower symmetry was looked for, except any that an order of spins or orbitals brings, so the crystal may be unstable against one.", "The crystal's relaxation began in space group P1 with 21 atoms in the primitive cell, and ended within 0.03 Å of the higher symmetry of space group P-1.", "Through its 6 O, Li1 shares edges with 5 Li and 4 Sn, and corners with 2 Li (Li–O–Li 106 to 157°) and 4 Sn. Through its 5 O, Li2 shares edges with 3 Li and 4 Sn, and corners with 5 Li (Li–O–Li 90 to 180°) and 3 Sn. Through its 6 O, Li3 shares edges with 4 Li and 6 Sn, and corners with 5 Li (Li–O–Li 90 to 180°) and 2 Sn. Through its 6 O, Sn1 shares edges with 8 Li and 3 Sn, and corners with 3 Li and 2 Sn (Sn–O–Sn 164 to 180°). Through its 6 O, Sn2 shares edges with 6 Li and 3 Sn, and corners with 6 Li and 1 Sn (Sn–O–Sn 164°).", "No moments survive from a start with parallel spins.", "The band gap is indirect, from the zone-boundary point k = (0.5, −0.5, 0) to Γ. The least direct gap lies at Γ. Here k is in the reciprocal axes of the conventional cell."]}, "run_times": {"relaxation_and_ground_state": ["The learned potential PET-MAD, first guess at the structure, which DFT may not use (21 atoms): 29 s on 4 vCPUs (AMD EPYC).", "r²SCAN single point, 2 runs (21 atoms, 48 k-points, spin-polarised): 12 s each on 16 vCPUs (Intel Xeon).", "r²SCAN single point (21 atoms, 32 k-points): 16 s on 4 vCPUs (Intel Xeon).", "r²SCAN relaxation, 4 runs (21 atoms): from 12 s (32 k-points, 2 steps) to 42 s (192 k-points, 2 steps) on 16 vCPUs (Intel Xeon), summing to 90 s.", "r²SCAN single point with band energies, 3 runs (21 atoms, 48 k-points): from 8 s (bands at 15 k-points) to 26 s (bands at 153 k-points) on 16 vCPUs (Intel Xeon), summing to 49 s.", "r²SCAN+SOC single point with band energies (21 atoms, 32 k-points, bands at 14 k-points): 21 s on 16 vCPUs (Intel Xeon).", "Together these used 52 vCPU-minutes."]}}